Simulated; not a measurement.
{"series": "A free film of polar orthorhombic (Pca2₁) HfO2 with (101) faces, 8 layers of cations thick, at its crystal's own lattice, with n × (H2O taken up) on each face of the cell", "what_changes": "the number n", "about": "These values are gathered from the members' own records, and the series may have further members that aren't given here. A pair of members is compared in the methods that have both. The methods disagree on it if two put it in opposite orders, each by more than any stated margin, and it's otherwise too close to tell if one is within that margin. Signs are counted likewise. A percentage is null where the mean size is within the margin. Agreement between methods doesn't show that they're right.", "quantities": [{"quantity": "the film's energy over the compound's usual crystal, against free H2O at 0 K, in meV per cation", "methods_and_checks": ["Single points, in VASP unless another code is named, on r²SCAN+rVV10 structures that the learned potential PET-MAD searched, at 0 K with static nuclei. One-shot HSE06 is HSE06's energy and levels on r²SCAN+rVV10's orbitals, without self-consistency. r²SCAN+rVV10's adsorption energies of water, with no vibrations, against 10 heats measured on oxides' powders: 39% off on average (our mark is 25%), and 10 are too large in size; the changes between them are 59% off (mark 50%), and 26 of 33 go the right way. This missed our marks. r²SCAN+rVV10's adsorption energies of water and ammonia, with no vibrations, against 6 from thermal desorption off single faces of TiO2 and MgO: 24% off on average (our mark is 25%), and 5 are too large in size; the changes between them are 40% off (mark 50%), and 6 of 6 go the right way. This met our marks. r²SCAN+rVV10's surface energies with water, against 7 measured on powders: 62% off on average (our mark is 25%), and 0 are too large in size; the changes between them are 92% off (mark 50%), and 13 of 17 go the right way. This missed our marks. A search with twice the effort, from another seed, found a lower form, by over 0.02 J/m², in 3 of 34 films with an ending or moved ions that keep their phase. The largest gain was 0.09 J/m², or 8% of their mean surface energy. The records give the forms so found, but a film with no such start may have missed as much."], "members": [{"member": "n = 1", "note": "A film that we count as having left this phase is 0.08 J/m² lower in r²SCAN+rVV10. Its faces have over 11 μC/cm² of uncancelled charge. The bare film that its change counts from is only metastable, 0.27 J/m² over one that has left the phase, in r²SCAN+rVV10.", "r²SCAN+rVV10": 397.6, "r²SCAN": 350.7, "PBEsol": 329.5, "LDA": 346.5, "one-shot HSE06": 327.1}, {"member": "n = 2", "note": "A film that we count as having left this phase is 0.40 J/m² lower in r²SCAN+rVV10. Its faces have over 11 μC/cm² of uncancelled charge. Any faces with which it leaves its phase are passed over, so its faces needn't be those that it has at other thicknesses. The bare film that its change counts from is only metastable, 0.27 J/m² over one that has left the phase, in r²SCAN+rVV10.", "r²SCAN+rVV10": 221.5, "r²SCAN": 193.7, "PBEsol": 169.8, "LDA": 136.6, "one-shot HSE06": 194.5}, {"member": "n = 3", "note": "A film that we count as having left this phase is 0.35 J/m² lower in r²SCAN+rVV10. Its faces have over 11 μC/cm² of uncancelled charge. Any faces with which it leaves its phase are passed over, so its faces needn't be those that it has at other thicknesses. The bare film that its change counts from is only metastable, 0.27 J/m² over one that has left the phase, in r²SCAN+rVV10.", "r²SCAN+rVV10": 73.2, "r²SCAN": 69.9, "PBEsol": 52.5, "LDA": -38.2, "one-shot HSE06": 104.4}, {"member": "n = 4", "note": "A film that we count as having left this phase is 0.34 J/m² lower in r²SCAN+rVV10. Its faces have over 11 μC/cm² of uncancelled charge. Any faces with which it leaves its phase are passed over, so its faces needn't be those that it has at other thicknesses. The bare film that its change counts from is only metastable, 0.27 J/m² over one that has left the phase, in r²SCAN+rVV10. Some of its molecules are on no cation, and its levels depend on how those are turned, so they aren't compared.", "r²SCAN+rVV10": -37.0, "r²SCAN": -27.4, "PBEsol": -51.4, "LDA": -180.8, "one-shot HSE06": 20.7}, {"member": "n = 5", "note": "Its faces have over 11 μC/cm² of uncancelled charge. The first empty level of the film lies so near the vacuum's that it may be a state of the vacuum. The bare film that its change counts from is only metastable, 0.27 J/m² over one that has left the phase, in r²SCAN+rVV10. Some of its molecules are on no cation, and its levels depend on how those are turned, so they aren't compared.", "r²SCAN+rVV10": -136.4, "r²SCAN": -112.5, "PBEsol": -149.0, "LDA": -321.9, "one-shot HSE06": -49.3}], "agreement": {"margin": 3.0, "all methods": {"on_each_member's_sign": {"agree": 3, "disagree": 2}, "on_each_pair's_order": {"agree": 10, "disagree": 0}}, "r²SCAN against r²SCAN+rVV10": {"on_each_member's_sign": {"agree": 5, "disagree": 0}, "on_each_pair's_order": {"agree": 10, "disagree": 0}, "mean_difference": -8.9, "mean_absolute_difference_as_percent_of_the_mean_size": 12.9, "mean_absolute_difference_in_changes_between_members_as_percent_of_their_mean_size": 13.5}, "PBEsol against r²SCAN+rVV10": {"on_each_member's_sign": {"agree": 5, "disagree": 0}, "on_each_pair's_order": {"agree": 10, "disagree": 0}, "mean_difference": -33.5, "mean_absolute_difference_as_percent_of_the_mean_size": 19.3, "mean_absolute_difference_in_changes_between_members_as_percent_of_their_mean_size": 11.2}, "LDA against r²SCAN+rVV10": {"on_each_member's_sign": {"agree": 4, "disagree": 1}, "on_each_pair's_order": {"agree": 10, "disagree": 0}, "mean_difference": -115.0, "mean_absolute_difference_as_percent_of_the_mean_size": 66.6, "mean_absolute_difference_in_changes_between_members_as_percent_of_their_mean_size": 24.7}, "one-shot HSE06 against r²SCAN+rVV10": {"on_each_member's_sign": {"agree": 4, "disagree": 1}, "on_each_pair's_order": {"agree": 10, "disagree": 0}, "mean_difference": 15.7, "mean_absolute_difference_as_percent_of_the_mean_size": 31.6, "mean_absolute_difference_in_changes_between_members_as_percent_of_their_mean_size": 30.1}}}, {"quantity": "the film's gap, in eV", "methods_and_checks": ["Single points, in VASP unless another code is named, on r²SCAN+rVV10 structures that the learned potential PET-MAD searched, at 0 K with static nuclei. One-shot HSE06 is HSE06's energy and levels on r²SCAN+rVV10's orbitals, without self-consistency. The crystals' ionisation energies in HSE06, one-shot or self-consistent, against 9 from photoemission on oxides and GaN: 7% off on average (our mark is 10%), and 3 are too large in size; the changes between them are 71% off (mark 50%), and 24 of 27 go the right way. This missed our marks. A search with twice the effort, from another seed, found a lower form, by over 0.02 J/m², in 3 of 34 films with an ending or moved ions that keep their phase. The largest gain was 0.09 J/m², or 8% of their mean surface energy. The records give the forms so found, but a film with no such start may have missed as much. With hydrogen on the faces, the levels depend on which of several nearly tied arrangements is lowest. In 33 of our first 94 watered films with several forms, those within 0.1 eV of each other differed by over 0.5 eV in the vacuum's step, and by up to 1.9 eV, or 30% of an ionisation energy. One-shot gaps are wider than self-consistent ones by 10% in TiO2, 32% in CeO2, and within 5% of them in our other compounds that had both."], "members": [{"member": "n = 1", "note": "A film that we count as having left this phase is 0.08 J/m² lower in r²SCAN+rVV10. Its faces have over 11 μC/cm² of uncancelled charge. The bare film that its change counts from is only metastable, 0.27 J/m² over one that has left the phase, in r²SCAN+rVV10.", "r²SCAN+rVV10": 3.3, "one-shot HSE06": 4.37}, {"member": "n = 2", "note": "A film that we count as having left this phase is 0.40 J/m² lower in r²SCAN+rVV10. Its faces have over 11 μC/cm² of uncancelled charge. Any faces with which it leaves its phase are passed over, so its faces needn't be those that it has at other thicknesses. The bare film that its change counts from is only metastable, 0.27 J/m² over one that has left the phase, in r²SCAN+rVV10.", "r²SCAN+rVV10": 3.03, "one-shot HSE06": 3.89}, {"member": "n = 3", "note": "A film that we count as having left this phase is 0.35 J/m² lower in r²SCAN+rVV10. Its faces have over 11 μC/cm² of uncancelled charge. Any faces with which it leaves its phase are passed over, so its faces needn't be those that it has at other thicknesses. The bare film that its change counts from is only metastable, 0.27 J/m² over one that has left the phase, in r²SCAN+rVV10.", "r²SCAN+rVV10": 3.2, "one-shot HSE06": 4.15}, {"member": "n = 4", "note": "A film that we count as having left this phase is 0.34 J/m² lower in r²SCAN+rVV10. Its faces have over 11 μC/cm² of uncancelled charge. Any faces with which it leaves its phase are passed over, so its faces needn't be those that it has at other thicknesses. The bare film that its change counts from is only metastable, 0.27 J/m² over one that has left the phase, in r²SCAN+rVV10. Some of its molecules are on no cation, and its levels depend on how those are turned, so they aren't compared."}, {"member": "n = 5", "note": "Its faces have over 11 μC/cm² of uncancelled charge. The first empty level of the film lies so near the vacuum's that it may be a state of the vacuum. The bare film that its change counts from is only metastable, 0.27 J/m² over one that has left the phase, in r²SCAN+rVV10. Some of its molecules are on no cation, and its levels depend on how those are turned, so they aren't compared."}], "agreement": {"margin": 0.05, "one-shot HSE06 against r²SCAN+rVV10": {"on_each_member's_sign": {"agree": 3, "disagree": 0}, "on_each_pair's_order": {"agree": 3, "disagree": 0}, "mean_difference": 0.96, "mean_absolute_difference_as_percent_of_the_mean_size": 30.2, "mean_absolute_difference_in_changes_between_members_as_percent_of_their_mean_size": 77.8}}}, {"quantity": "the energy of the change from the bare film, against free H2O at 0 K, in eV for each (H2O taken up)", "methods_and_checks": ["Single points, in VASP unless another code is named, on r²SCAN+rVV10 structures that the learned potential PET-MAD searched, at 0 K with static nuclei. One-shot HSE06 is HSE06's energy and levels on r²SCAN+rVV10's orbitals, without self-consistency. r²SCAN+rVV10's adsorption energies of water, with no vibrations, against 10 heats measured on oxides' powders: 39% off on average (our mark is 25%), and 10 are too large in size; the changes between them are 59% off (mark 50%), and 26 of 33 go the right way. This missed our marks. r²SCAN+rVV10's adsorption energies of water and ammonia, with no vibrations, against 6 from thermal desorption off single faces of TiO2 and MgO: 24% off on average (our mark is 25%), and 5 are too large in size; the changes between them are 40% off (mark 50%), and 6 of 6 go the right way. This met our marks. r²SCAN+rVV10's surface energies with water, against 7 measured on powders: 62% off on average (our mark is 25%), and 0 are too large in size; the changes between them are 92% off (mark 50%), and 13 of 17 go the right way. This missed our marks. A search with twice the effort, from another seed, found a lower form, by over 0.02 J/m², in 3 of 34 films with an ending or moved ions that keep their phase. The largest gain was 0.09 J/m², or 8% of their mean surface energy. The records give the forms so found, but a film with no such start may have missed as much."], "members": [{"member": "n = 1", "note": "A film that we count as having left this phase is 0.08 J/m² lower in r²SCAN+rVV10. Its faces have over 11 μC/cm² of uncancelled charge. The bare film that its change counts from is only metastable, 0.27 J/m² over one that has left the phase, in r²SCAN+rVV10.", "r²SCAN+rVV10": -2.561, "r²SCAN": -2.454, "PBEsol": -2.319, "LDA": -2.628, "one-shot HSE06": -2.345}, {"member": "n = 2", "note": "A film that we count as having left this phase is 0.40 J/m² lower in r²SCAN+rVV10. Its faces have over 11 μC/cm² of uncancelled charge. Any faces with which it leaves its phase are passed over, so its faces needn't be those that it has at other thicknesses. The bare film that its change counts from is only metastable, 0.27 J/m² over one that has left the phase, in r²SCAN+rVV10.", "r²SCAN+rVV10": -1.985, "r²SCAN": -1.855, "PBEsol": -1.798, "LDA": -2.154, "one-shot HSE06": -1.703}, {"member": "n = 3", "note": "A film that we count as having left this phase is 0.35 J/m² lower in r²SCAN+rVV10. Its faces have over 11 μC/cm² of uncancelled charge. Any faces with which it leaves its phase are passed over, so its faces needn't be those that it has at other thicknesses. The bare film that its change counts from is only metastable, 0.27 J/m² over one that has left the phase, in r²SCAN+rVV10.", "r²SCAN+rVV10": -1.718, "r²SCAN": -1.567, "PBEsol": -1.511, "LDA": -1.902, "one-shot HSE06": -1.376}, {"member": "n = 4", "note": "A film that we count as having left this phase is 0.34 J/m² lower in r²SCAN+rVV10. Its faces have over 11 μC/cm² of uncancelled charge. Any faces with which it leaves its phase are passed over, so its faces needn't be those that it has at other thicknesses. The bare film that its change counts from is only metastable, 0.27 J/m² over one that has left the phase, in r²SCAN+rVV10. Some of its molecules are on no cation, and its levels depend on how those are turned, so they aren't compared.", "r²SCAN+rVV10": -1.509, "r²SCAN": -1.37, "PBEsol": -1.341, "LDA": -1.712, "one-shot HSE06": -1.199}, {"member": "n = 5", "note": "Its faces have over 11 μC/cm² of uncancelled charge. The first empty level of the film lies so near the vacuum's that it may be a state of the vacuum. The bare film that its change counts from is only metastable, 0.27 J/m² over one that has left the phase, in r²SCAN+rVV10. Some of its molecules are on no cation, and its levels depend on how those are turned, so they aren't compared.", "r²SCAN+rVV10": -1.366, "r²SCAN": -1.232, "PBEsol": -1.229, "LDA": -1.595, "one-shot HSE06": -1.071}], "agreement": {"margin": 0.03, "all methods": {"on_each_member's_sign": {"agree": 5, "disagree": 0}, "on_each_pair's_order": {"agree": 10, "disagree": 0}}, "r²SCAN against r²SCAN+rVV10": {"on_each_member's_sign": {"agree": 5, "disagree": 0}, "on_each_pair's_order": {"agree": 10, "disagree": 0}, "mean_difference": 0.132, "mean_absolute_difference_as_percent_of_the_mean_size": 7.2, "mean_absolute_difference_in_changes_between_members_as_percent_of_their_mean_size": 3.4}, "PBEsol against r²SCAN+rVV10": {"on_each_member's_sign": {"agree": 5, "disagree": 0}, "on_each_pair's_order": {"agree": 10, "disagree": 0}, "mean_difference": 0.188, "mean_absolute_difference_as_percent_of_the_mean_size": 10.3, "mean_absolute_difference_in_changes_between_members_as_percent_of_their_mean_size": 8.7}, "LDA against r²SCAN+rVV10": {"on_each_member's_sign": {"agree": 5, "disagree": 0}, "on_each_pair's_order": {"agree": 10, "disagree": 0}, "mean_difference": -0.17, "mean_absolute_difference_as_percent_of_the_mean_size": 9.3, "mean_absolute_difference_in_changes_between_members_as_percent_of_their_mean_size": 12.5}, "one-shot HSE06 against r²SCAN+rVV10": {"on_each_member's_sign": {"agree": 5, "disagree": 0}, "on_each_pair's_order": {"agree": 10, "disagree": 0}, "mean_difference": 0.289, "mean_absolute_difference_as_percent_of_the_mean_size": 15.8, "mean_absolute_difference_in_changes_between_members_as_percent_of_their_mean_size": 9.8}}}, {"quantity": "the vacuum's level beside the polarisation's negative face, over that beside its positive one, in eV", "methods_and_checks": ["Single points, in VASP unless another code is named, on r²SCAN+rVV10 structures that the learned potential PET-MAD searched, at 0 K with static nuclei. One-shot HSE06 is HSE06's energy and levels on r²SCAN+rVV10's orbitals, without self-consistency. It hasn't been checked against measurements. A search with twice the effort, from another seed, found a lower form, by over 0.02 J/m², in 3 of 34 films with an ending or moved ions that keep their phase. The largest gain was 0.09 J/m², or 8% of their mean surface energy. The records give the forms so found, but a film with no such start may have missed as much. With hydrogen on the faces, the levels depend on which of several nearly tied arrangements is lowest. In 33 of our first 94 watered films with several forms, those within 0.1 eV of each other differed by over 0.5 eV in the vacuum's step, and by up to 1.9 eV, or 30% of an ionisation energy."], "members": [{"member": "n = 1", "note": "A film that we count as having left this phase is 0.08 J/m² lower in r²SCAN+rVV10. Its faces have over 11 μC/cm² of uncancelled charge. The bare film that its change counts from is only metastable, 0.27 J/m² over one that has left the phase, in r²SCAN+rVV10.", "r²SCAN+rVV10": 2.26, "r²SCAN": 2.27, "PBEsol": 2.05, "LDA": 2.0}, {"member": "n = 2", "note": "A film that we count as having left this phase is 0.40 J/m² lower in r²SCAN+rVV10. Its faces have over 11 μC/cm² of uncancelled charge. Any faces with which it leaves its phase are passed over, so its faces needn't be those that it has at other thicknesses. The bare film that its change counts from is only metastable, 0.27 J/m² over one that has left the phase, in r²SCAN+rVV10.", "r²SCAN+rVV10": 2.58, "r²SCAN": 2.58, "PBEsol": 2.38, "LDA": 2.37}, {"member": "n = 3", "note": "A film that we count as having left this phase is 0.35 J/m² lower in r²SCAN+rVV10. Its faces have over 11 μC/cm² of uncancelled charge. Any faces with which it leaves its phase are passed over, so its faces needn't be those that it has at other thicknesses. The bare film that its change counts from is only metastable, 0.27 J/m² over one that has left the phase, in r²SCAN+rVV10.", "r²SCAN+rVV10": 2.8, "r²SCAN": 2.81, "PBEsol": 2.59, "LDA": 2.6}], "agreement": {"margin": 0.05, "all methods": {"on_each_member's_sign": {"agree": 3, "disagree": 0}, "on_each_pair's_order": {"agree": 3, "disagree": 0}}, "r²SCAN against r²SCAN+rVV10": {"on_each_member's_sign": {"agree": 3, "disagree": 0}, "on_each_pair's_order": {"agree": 3, "disagree": 0}, "mean_difference": 0.00667, "mean_absolute_difference_as_percent_of_the_mean_size": 0.3, "mean_absolute_difference_in_changes_between_members_as_percent_of_their_mean_size": 1.9}, "PBEsol against r²SCAN+rVV10": {"on_each_member's_sign": {"agree": 3, "disagree": 0}, "on_each_pair's_order": {"agree": 3, "disagree": 0}, "mean_difference": -0.207, "mean_absolute_difference_as_percent_of_the_mean_size": 8.1, "mean_absolute_difference_in_changes_between_members_as_percent_of_their_mean_size": 1.9}, "LDA against r²SCAN+rVV10": {"on_each_member's_sign": {"agree": 3, "disagree": 0}, "on_each_pair's_order": {"agree": 3, "disagree": 0}, "mean_difference": -0.223, "mean_absolute_difference_as_percent_of_the_mean_size": 8.8, "mean_absolute_difference_in_changes_between_members_as_percent_of_their_mean_size": 11.1}}}, {"quantity": "the polar shift in the film's middle, as a percentage of the crystal's", "methods_and_checks": ["Single points, in VASP unless another code is named, on r²SCAN+rVV10 structures that the learned potential PET-MAD searched, at 0 K with static nuclei. One-shot HSE06 is HSE06's energy and levels on r²SCAN+rVV10's orbitals, without self-consistency. It hasn't been checked against measurements. A search with twice the effort, from another seed, found a lower form, by over 0.02 J/m², in 3 of 34 films with an ending or moved ions that keep their phase. The largest gain was 0.09 J/m², or 8% of their mean surface energy. The records give the forms so found, but a film with no such start may have missed as much. With hydrogen on the faces, the levels depend on which of several nearly tied arrangements is lowest. In 33 of our first 94 watered films with several forms, those within 0.1 eV of each other differed by over 0.5 eV in the vacuum's step, and by up to 1.9 eV, or 30% of an ionisation energy."], "members": [{"member": "n = 1", "note": "A film that we count as having left this phase is 0.08 J/m² lower in r²SCAN+rVV10. Its faces have over 11 μC/cm² of uncancelled charge. The bare film that its change counts from is only metastable, 0.27 J/m² over one that has left the phase, in r²SCAN+rVV10.", "r²SCAN+rVV10": 49.0}, {"member": "n = 2", "note": "A film that we count as having left this phase is 0.40 J/m² lower in r²SCAN+rVV10. Its faces have over 11 μC/cm² of uncancelled charge. Any faces with which it leaves its phase are passed over, so its faces needn't be those that it has at other thicknesses. The bare film that its change counts from is only metastable, 0.27 J/m² over one that has left the phase, in r²SCAN+rVV10.", "r²SCAN+rVV10": 51.0}, {"member": "n = 3", "note": "A film that we count as having left this phase is 0.35 J/m² lower in r²SCAN+rVV10. Its faces have over 11 μC/cm² of uncancelled charge. Any faces with which it leaves its phase are passed over, so its faces needn't be those that it has at other thicknesses. The bare film that its change counts from is only metastable, 0.27 J/m² over one that has left the phase, in r²SCAN+rVV10.", "r²SCAN+rVV10": 61.0}, {"member": "n = 4", "note": "A film that we count as having left this phase is 0.34 J/m² lower in r²SCAN+rVV10. Its faces have over 11 μC/cm² of uncancelled charge. Any faces with which it leaves its phase are passed over, so its faces needn't be those that it has at other thicknesses. The bare film that its change counts from is only metastable, 0.27 J/m² over one that has left the phase, in r²SCAN+rVV10. Some of its molecules are on no cation, and its levels depend on how those are turned, so they aren't compared.", "r²SCAN+rVV10": 55.0}, {"member": "n = 5", "note": "Its faces have over 11 μC/cm² of uncancelled charge. The first empty level of the film lies so near the vacuum's that it may be a state of the vacuum. The bare film that its change counts from is only metastable, 0.27 J/m² over one that has left the phase, in r²SCAN+rVV10. Some of its molecules are on no cation, and its levels depend on how those are turned, so they aren't compared.", "r²SCAN+rVV10": 56.0}]}]}